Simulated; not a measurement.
{"formula": "Sb8Se3S9", "space_group": "P-1", "property": "electric field gradients and quadrupole couplings", "method": {"name": "r²SCAN+rVV10", "program": "dft", "known_error": "In our tests on 74 crystals, 83 quadrupole couplings of various elements lay typically 10% from the measured ones, and within 25% four times in five, though small ones can be far off."}, "notes": ["The gradients are for atoms at rest. Vzz is the tensor's principal value of largest size. A coupling is the size of eQVzz/h, for the isotope's tabulated quadrupole moment Q (Stone, IAEA, INDC(NDS)-0833, 2021). A site's number counts its element's sites in the structure's order.", "Spin–orbit coupling is left out, which can move the gradients at and beside Sb. In our tests it moved some heavy elements' by next to nothing, and Bi's in Bi₂Se₃ by over half.", "The remaining notes are on the crystal's structure and ground state.", "The gap in r²SCAN+rVV10 is typically 20 to 30% too narrow, by our tests."], "structure": {"cell": {"a": 7.746, "b": 11.295, "c": 12.222, "alpha": 90.31, "beta": 108.35, "gamma": 90}, "sites": [["Sb", "2i", 0.0511, 0.4671, 0.3536], ["Sb", "2i", 0.113, 0.3342, 0.9701], ["Sb", "2i", 0.1396, 0.8228, 0.5312], ["Sb", "2i", 0.2049, 0.96, 0.1508], ["Sb", "2i", 0.3083, 0.0334, 0.8532], ["Sb", "2i", 0.3606, 0.168, 0.473], ["Sb", "2i", 0.3928, 0.6721, 0.0293], ["Sb", "2i", 0.4448, 0.5336, 0.6462], ["Se", "2i", 0.0186, 0.1958, 0.7832], ["Se", "2i", 0.0961, 0.8691, 0.944], ["Se", "2i", 0.2711, 0.3048, 0.2863], ["S", "2i", 0.0633, 0.0613, 0.3783], ["S", "2i", 0.1461, 0.3757, 0.5458], ["S", "2i", 0.187, 0.5591, 0.1204], ["S", "2i", 0.2284, 0.6893, 0.7044], ["S", "2i", 0.3143, 0.4431, 0.8739], ["S", "2i", 0.3492, 0.6203, 0.4515], ["S", "2i", 0.3983, 0.1231, 0.0468], ["S", "2i", 0.4345, 0.9414, 0.6212], ["S", "2i", 0.4776, 0.8063, 0.2051]], "relaxed_in": "r²SCAN+rVV10", "starting_structure": "an ordered model of a disordered alloy, made by putting other elements into a structure from the Materials Project or the Crystallography Open Database and relaxing it with the learned potential PET-OMat"}, "values": {"sites": {"Sb1": {"Vzz_1e21_V_per_m2": -19.9, "asymmetry": 0.28, "Vzz_axis": "towards a neighbouring S", "isotope": "121Sb", "quadrupole_coupling_size_MHz": 261, "highest_NQR_line_MHz": 77.2}, "Sb2": {"Vzz_1e21_V_per_m2": -15.7, "asymmetry": 0.3, "Vzz_axis": "at 61° to its shortest bond (to S)", "isotope": "121Sb", "quadrupole_coupling_size_MHz": 207, "highest_NQR_line_MHz": 60.9}, "Sb3": {"Vzz_1e21_V_per_m2": -17.6, "asymmetry": 0.31, "Vzz_axis": "at 40° to its shortest bond (to S)", "isotope": "121Sb", "quadrupole_coupling_size_MHz": 231, "highest_NQR_line_MHz": 68.1}, "Sb4": {"Vzz_1e21_V_per_m2": -18.7, "asymmetry": 0.1, "Vzz_axis": "at 18° to its shortest bond (to Se)", "isotope": "121Sb", "quadrupole_coupling_size_MHz": 246, "highest_NQR_line_MHz": 73.5}, "Sb5": {"Vzz_1e21_V_per_m2": -19.2, "asymmetry": 0.06, "Vzz_axis": "towards a neighbouring S", "isotope": "121Sb", "quadrupole_coupling_size_MHz": 253, "highest_NQR_line_MHz": 75.8}, "Sb6": {"Vzz_1e21_V_per_m2": -17.1, "asymmetry": 0.3, "Vzz_axis": "at 58° to its shortest bond (to S)", "isotope": "121Sb", "quadrupole_coupling_size_MHz": 224, "highest_NQR_line_MHz": 66.1}, "Sb7": {"Vzz_1e21_V_per_m2": -16.0, "asymmetry": 0.38, "Vzz_axis": "at 43° to its shortest bond (to S)", "isotope": "121Sb", "quadrupole_coupling_size_MHz": 210, "highest_NQR_line_MHz": 61.3}, "Sb8": {"Vzz_1e21_V_per_m2": -19.3, "asymmetry": 0.28, "Vzz_axis": "at 16° to its shortest bond (to S)", "isotope": "121Sb", "quadrupole_coupling_size_MHz": 253, "highest_NQR_line_MHz": 74.8}, "Se1": {"Vzz_1e21_V_per_m2": 8.24, "asymmetry": 0.68}, "Se2": {"Vzz_1e21_V_per_m2": 16.7, "asymmetry": 0.75}, "Se3": {"Vzz_1e21_V_per_m2": 8.79, "asymmetry": 0.48}, "S1": {"Vzz_1e21_V_per_m2": -14.2, "asymmetry": 0.45, "isotope": "33S", "quadrupole_coupling_size_MHz": 23.9, "highest_NQR_line_MHz": 12.3}, "S2": {"Vzz_1e21_V_per_m2": 7.28, "asymmetry": 0.69, "isotope": "33S", "quadrupole_coupling_size_MHz": 12.2, "highest_NQR_line_MHz": 6.58}, "S3": {"Vzz_1e21_V_per_m2": -12.4, "asymmetry": 0.54, "isotope": "33S", "quadrupole_coupling_size_MHz": 20.8, "highest_NQR_line_MHz": 10.9}, "S4": {"Vzz_1e21_V_per_m2": 5.75, "asymmetry": 0.67, "isotope": "33S", "quadrupole_coupling_size_MHz": 9.65, "highest_NQR_line_MHz": 5.18}, "S5": {"Vzz_1e21_V_per_m2": -12.9, "asymmetry": 0.43, "isotope": "33S", "quadrupole_coupling_size_MHz": 21.7, "highest_NQR_line_MHz": 11.2}, "S6": {"Vzz_1e21_V_per_m2": 7.44, "asymmetry": 0.53, "isotope": "33S", "quadrupole_coupling_size_MHz": 12.5, "highest_NQR_line_MHz": 6.53}, "S7": {"Vzz_1e21_V_per_m2": 7.77, "asymmetry": 0.78, "isotope": "33S", "quadrupole_coupling_size_MHz": 13.0, "highest_NQR_line_MHz": 7.15}, "S8": {"Vzz_1e21_V_per_m2": -12.4, "asymmetry": 0.49, "isotope": "33S", "quadrupole_coupling_size_MHz": 20.9, "highest_NQR_line_MHz": 10.8}, "S9": {"Vzz_1e21_V_per_m2": 5.14, "asymmetry": 0.74, "isotope": "33S", "quadrupole_coupling_size_MHz": 8.63, "highest_NQR_line_MHz": 4.69}}}, "ground_state": {"method": "r²SCAN+rVV10", "program": "dft", "energy_above_hull_meV_per_atom": 4, "magnetic_order": "none"}, "notes_on_the_results": {"notes": ["By Löwdin's projections, Sb1's p orbital along the axis of Vzz holds 0.87 electrons, and the two across it 0.76 each on average; Sb5's p orbital along the axis of Vzz holds 0.87 electrons, and the two across it 0.77 each on average; Sb8's p orbital along the axis of Vzz holds 0.88 electrons, and the two across it 0.76 each on average. These counts move charge from anions to cations, so they compare only between sites with like neighbours, and to about 0.03 electron. In our tests an imbalance of under 0.2 electron followed the gradient poorly."]}, "run_times": {"this_property": ["r²SCAN+rVV10 single point with electric field gradients (40 atoms, 45 k-points): 37 s on 16 vCPUs (AMD EPYC).", "r²SCAN+rVV10 single point (40 atoms, 45 k-points): 67 s on 16 vCPUs (AMD EPYC).", "Together these used 28 vCPU-minutes."]}}